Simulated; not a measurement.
{"conductor": "Ta (bcc)", "space_group": "Im-3m (229)", "shape": "a free-standing wire along [110]", "atoms_in_the_bare_cut's_repeat": "Ta8", "nominal_diameter_nm_at_r²SCAN's_lattice": 0.63, "series": ["The wires of Ta (bcc) along [110]"], "about": "The ballistic conductance counts the channels that are open along the current, with the atoms at rest. It's the most that this perfect periodic structure could pass, with ideal contacts, and isn't a resistivity: a real line conducts far less once it's longer than a mean free path, and roughness can scatter its surface's states most.", "method": "Plane-wave PAW DFT in VASP, in r²SCAN, PBEsol, RPBE and PBEsol+SOC, at 450 eV, with the datasets Ta_pv, about 11 Å of vacuum and no dipole correction. The structure is r²SCAN's, and in PBEsol and RPBE it's scaled evenly to that method's own bulk volume, without being relaxed again. PBEsol+SOC adds spin–orbit coupling to PBEsol's converged potential, without further self-consistency. The self-consistent run, which gives the work function, has a Gaussian smearing of 0.06 eV, and k-points that span 60 Å or more. In its fixed potential we took the bands and their slopes at 56 k-points in r²SCAN, on a mesh that is 4 times as fine near the Fermi level. Our own script then continued each level linearly across its cell of that mesh, found the chemical potential at 300 K, and averaged the number of open channels over the electrons' energies. The bulk's values are calculated likewise, along the same direction. The nominal diameter and cross-section are those of a cylinder that holds the conductor's atoms at the bulk's mean volume for an atom. The excess energy is at 0 K, over as much of the bulk crystal as its atoms make. 1 fΩ m² is 10⁻¹⁵ Ω m², and one quantum is 77.5 µS.", "structure_found_by": "Of the round cuts of about this diameter through the crystal, we took the one that breaks the fewest bonds for its girth, by a count of bonds and not by DFT. It keeps r²SCAN's bulk lattice along its axis, in the shortest repeat. PBEsol relaxed all its atoms, both as cut and from a shaken start with no symmetry. The shaken one ended no lower, to within 5 meV, so r²SCAN then relaxed the other. Longer repeats and other packings weren't searched, so it needn't be the lowest form, and a real wire might reconstruct or break up. r²SCAN's relaxation has 0.1 eV of smearing, and k-points that span 40 Å or more. With those it also tried a start with parallel moments and one with mixed signs. The cell is 0.005 eV lower with moments, so it was relaxed again with them, and the other methods start from those. Each method's final run also started from larger moments, whose state is taken, with no further relaxation, if it's over 3 meV lower. r²SCAN was also searched again with its final run's settings, from parallel and mixed moments, and the lowest settled state is taken if it's over 3 meV lower, in that method alone and with no further relaxation. Another magnetic order may be lower still.", "tests": "Our sums gave free electrons' exact conductance within 1% in one, two and three dimensions, but they can miscount at a node or a small gap, usually upwards, unless the mesh there is very fine. Several metals' bulk conductances are within about 1% of those that a second code, our DFT code, gave by another method, and CoSi's and CuAl2's within 3%. A finer mesh moved most tested bulks' by at most about 1%. In six wires, of Cu, Ru, Mo, NiAl, CoSi and NbAs, a cutoff of 600 eV, 5 Å more vacuum or denser k-points in the self-consistent run moved r²SCAN's conductance by at most 1.3%, its excess energy by 0.2% and its work function by 0.09 eV (2%). Two other settings matter more. ", "lab_check": "The conductance hasn't been checked against measurements. The work functions missed our check, on 24 clean faces of ten elements, in films of 1.5 nm or more, against Derry, Kern and Worth's recommended values (as arXiv:1902.07811 quotes them). On average r²SCAN's were 0.28 eV (5.9%) off, PBEsol's 0.20 eV (4.2%) and RPBE's 0.41 eV (8.7%), mostly too low, where our mark was 5%. Their changes between faces were 38 to 43% off, against a mark of 35%, though about 89% had the right sign.", "doubts": ["Some of these results are doubtful; see the notes after them."], "results": {"r²SCAN": {"ballistic_conductance_along": {"[110]": {"in_quanta_of_2e2_over_h": 2.13, "per_area_of_the_cross_section_per_fOhm_m2": 0.533, "the_bulk's_per_fOhm_m2": 1.7, "over_the_bulk's": 0.313, "quanta_with_the_chemical_potential_shifted_by_eV": {"-0.2": 4.68, "-0.1": 4.54, "+0.1": 3.02, "+0.2": 4.89}, "percent_in_the_up_spin": 46, "conductivity_over_the_bulk's_if_all_states_had_one_lifetime": 0.17}}, "density_of_states_at_the_chemical_potential_per_eV_and_atom_of_the_conductor": 0.617, "the_bulk's_density_of_states": 1.22, "work_function_eV": 3.74, "excess_energy_eV_per_atom": 2.068, "excess_energy_per_nominal_surface_J_m2": 2.87, "moments_in_the_atoms'_spheres_muB": {"least": -0.08, "most": 0.18, "sum": 0.25}}, "PBEsol": {"lengths_scaled_by": 0.992, "ballistic_conductance_along": {"[110]": {"in_quanta_of_2e2_over_h": 4.48, "per_area_of_the_cross_section_per_fOhm_m2": 1.14, "the_bulk's_per_fOhm_m2": 1.79, "over_the_bulk's": 0.635, "quanta_with_the_chemical_potential_shifted_by_eV": {"-0.2": 5.98, "-0.1": 5.57, "+0.1": 5.56, "+0.2": 5.52}, "conductivity_over_the_bulk's_if_all_states_had_one_lifetime": 0.445}}, "density_of_states_at_the_chemical_potential_per_eV_and_atom_of_the_conductor": 1.11, "the_bulk's_density_of_states": 1.26, "work_function_eV": 3.85, "excess_energy_eV_per_atom": 2.095, "excess_energy_per_nominal_surface_J_m2": 2.96, "moments_in_the_atoms'_spheres_muB": "none"}, "RPBE": {"lengths_scaled_by": 1.0092, "ballistic_conductance_along": {"[110]": {"in_quanta_of_2e2_over_h": 4.63, "per_area_of_the_cross_section_per_fOhm_m2": 1.14, "the_bulk's_per_fOhm_m2": 1.68, "over_the_bulk's": 0.676, "quanta_with_the_chemical_potential_shifted_by_eV": {"-0.2": 5.97, "-0.1": 5.36, "+0.1": 5.45, "+0.2": 5.65}, "conductivity_over_the_bulk's_if_all_states_had_one_lifetime": 0.495}}, "density_of_states_at_the_chemical_potential_per_eV_and_atom_of_the_conductor": 1.14, "the_bulk's_density_of_states": 1.33, "work_function_eV": 3.63, "excess_energy_eV_per_atom": 1.827, "excess_energy_per_nominal_surface_J_m2": 2.49, "moments_in_the_atoms'_spheres_muB": "none"}, "PBEsol+SOC": {"lengths_scaled_by": 0.992, "ballistic_conductance_along": {"[110]": {"in_quanta_of_2e2_over_h": 4.13, "per_area_of_the_cross_section_per_fOhm_m2": 1.05, "the_bulk's_per_fOhm_m2": 1.8, "over_the_bulk's": 0.582, "quanta_with_the_chemical_potential_shifted_by_eV": {"-0.2": 5.3, "-0.1": 5.74, "+0.1": 4.03, "+0.2": 3.85}, "conductivity_over_the_bulk's_if_all_states_had_one_lifetime": 0.372}}, "density_of_states_at_the_chemical_potential_per_eV_and_atom_of_the_conductor": 1.12, "the_bulk's_density_of_states": 1.3}}, "agreement_on_the_conductance_per_area": {"[110]": {"range_across_methods_as_percent_of_their_mean": 63, "it_is": "below the bulk's in every method"}}, "inside_the_wire": {"about": "In r²SCAN. The shares of the conductance along [110] weigh each state by its projections on the atoms' spheres, which favour d orbitals.", "a_bond_joins_atoms_of_the_ideal_cut_within_A": 3.44, "percent_of_the_bulk's_bonds_lost": 46, "mean_change_in_a_bond's_length_percent": -5.6, "widest_distance_across_between_nuclei_A": 4.6, "percent_of_atoms_that_lost_a_bond": 100, "percent_of_the_conductance_on_those": 100}, "structure_in_r²SCAN": {"repeat_A": [[4.6793, 0.0, 0.0]], "currents'_directions": {"[110]": [1.0, 0.0, 0.0]}, "atoms_A": [["Ta", 0.0, 4.843, 5.877], ["Ta", 2.34, 3.407, 5.876], ["Ta", 2.34, 4.843, 8.413], ["Ta", 0.0, 3.407, 8.413], ["Ta", 2.34, 6.283, 6.326], ["Ta", 0.0, 6.282, 7.963], ["Ta", 0.0, 1.967, 6.326], ["Ta", 2.34, 1.968, 7.963]], "their_moments_muB": [0.02, 0.02, 0.01, 0.01, 0.1, 0.04, 0.11, 0.04]}, "notes_on_the_results": {"doubts": ["It has moments in r²SCAN, unlike the bulk in these runs. r²SCAN tends to overestimate a metal's moments, so they may be too large or spurious.", "The methods differ by over half on the largest moment, which is part of their spread.", "Its moments gain only 5 meV, on few k-points, and weren't checked on denser ones, which removed some such gains in other wires.", "In r²SCAN the conductance changes by over half within 0.1 eV of the chemical potential, so a small error in the levels would move it much."]}, "run_times": ["r²SCAN relaxation of a bulk crystal, in VASP, 2 runs (1 atoms): 11 to 31 s each on 16 vCPUs (AMD EPYC, Intel Xeon).", "r²SCAN bands of a bulk crystal, in VASP (1 atoms): 319 s on 16 vCPUs (Intel Xeon).", "PBEsol relaxation of a bulk crystal, in VASP, 2 runs (1 atoms): 5 to 12 s each on 16 vCPUs (AMD EPYC, Intel Xeon).", "PBEsol bands of a bulk crystal, in VASP (1 atoms): 77 s on 16 vCPUs (AMD EPYC).", "RPBE relaxation of a bulk crystal, in VASP, 2 runs (1 atoms): 8 to 14 s each on 16 vCPUs (AMD EPYC).", "RPBE bands of a bulk crystal, in VASP (1 atoms): 88 s on 16 vCPUs (AMD EPYC).", "PBEsol bands with spin–orbit coupling of a bulk crystal, in VASP (1 atoms): 309 s on 16 vCPUs (Intel Xeon).", "PBEsol relaxation of a wire, in VASP, 2 runs (8 atoms): 167 to 367 s each on 16 vCPUs (AMD EPYC, Intel Xeon).", "r²SCAN relaxation of a wire, in VASP, 2 runs (8 atoms): 327 to 516 s each on 16 vCPUs (Intel Xeon).", "r²SCAN single point of a wire, in VASP, 5 runs (8 atoms): 237 to 2,218 s each on 16 vCPUs (AMD EPYC, Intel Xeon).", "r²SCAN bands of a wire, in VASP (8 atoms): 1,995 s on 16 vCPUs (Intel Xeon).", "r²SCAN single point of a bulk crystal, in VASP (1 atoms): 83 s on 16 vCPUs (Intel Xeon).", "PBEsol bands of a wire, in VASP (8 atoms): 755 s on 16 vCPUs (Intel Xeon).", "PBEsol single point of a wire, in VASP (8 atoms): 81 s on 16 vCPUs (Intel Xeon).", "PBEsol single point of a bulk crystal, in VASP (1 atoms): 39 s on 16 vCPUs (AMD EPYC).", "RPBE bands of a wire, in VASP (8 atoms): 929 s on 16 vCPUs (Intel Xeon).", "RPBE single point of a wire, in VASP (8 atoms): 145 s on 16 vCPUs (AMD EPYC).", "RPBE single point of a bulk crystal, in VASP (1 atoms): 25 s on 16 vCPUs (Intel Xeon).", "PBEsol bands with spin–orbit coupling of a wire, in VASP (8 atoms): 1,746 s on 16 vCPUs (AMD EPYC)."]}